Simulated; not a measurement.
{"formula": "SrNi4SbAs2", "space_group": "P4/mmm", "property": "plasma frequency and Fermi velocity", "method": {"name": "r²SCAN", "program": "The DFT code and BoltzTraP2 26.3.1", "known_error": "In our tests on 28 metals, its plasma frequencies missed the measured ones by 13% in the median and were mostly too high, most of all in the magnets Fe and FeSn, at 1.7 and 2.6 times the measured."}, "notes": ["BoltzTraP2 interpolated the bands from 360 irreducible k-points. The sums over the Fermi surface are at 300 K, without spin–orbit coupling. The plasma frequency is Drude's, unscreened. All electrons are taken to have one mean free path λ, which isn't calculated. Correlations that make electrons heavier are left out."], "values": {"plasma_frequency_eV": 4.44, "rms_fermi_velocity_1e5_m_per_s": 4.38, "resistivity_times_mean_free_path_1e-16_ohm_m2": 11.3, "lowest_plasma_frequency_eV": 2.64, "highest_plasma_frequency_eV": 5.11, "resistivity_times_mean_free_path_along_best_axis_1e-16_ohm_m2": 8.52, "resistivity_times_mean_free_path_along_worst_axis_1e-16_ohm_m2": 32.3}, "structure": {"cell": {"a": 3.95, "c": 9.06}, "sites": [["Sr", "1a", 0, 0, 0], ["Ni", "4i", 0, 0.5, 0.3243], ["Sb", "1b", 0, 0, 0.5], ["As", "2h", 0.5, 0.5, 0.1929]], "relaxed_in": "r²SCAN", "starting_structure": "a calculated one from the Alexandria database"}, "ground_state": {"method": "r²SCAN", "program": "dft", "energy_above_hull_meV_per_atom": 100, "magnetic_order": "none"}, "notes_on_the_results": {"notes": ["The plasma frequency is 5.11 eV in the ab plane and 2.64 along c, with a root mean square of 4.44. On their own k-mesh, these sums have 0.70 states per eV and atom at the Fermi level.", "The resistivity times λ is 8.52 × 10⁻¹⁶ Ω m² in the ab plane and 32.3 along c, with a harmonic mean of 11.3."]}, "run_times": {"this_property": ["r²SCAN single point with band energies, 2 runs (8 atoms, 294 k-points): 20 s (bands at 72 k-points) and 35 s (bands at 147 k-points) on 4 vCPUs (Intel Xeon).", "r²SCAN single point with band energies, 3 runs (8 atoms, 294 k-points): from 12 s (bands at 360 k-points) to 18 s (bands at 320 k-points) on 16 vCPUs (Intel Xeon), summing to 43 s.", "BoltzTraP2, band interpolation and Boltzmann transport, 3 runs (8 atoms, 7 bands): from 6 s (72 irreducible k-points) to 8 s (360 irreducible k-points) on 4 vCPUs (AMD EPYC), summing to 21 s.", "Together these used 17 vCPU-minutes."]}}